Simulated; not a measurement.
{"formula": "TlMnAs3S6", "space_group": "P31c", "property": "refractive index and optical absorption", "method": {"name": "r²SCAN by independent particles, moved to HSE06's gap, without excitons, local fields, phonons or spin–orbit coupling", "program": "dft", "known_error": "We have no test on magnets, and in our tests on 54 other crystals with direct gaps over 1.2 eV, it missed the refractive index measured below the gap by 3% on average."}, "notes": ["In a magnet one shift for all transitions is crude, and those within an ion's own shell, which colour many such crystals, are missing. If p, d or f levels of Tl form a band edge, spin–orbit coupling mixes them, which can brighten a weak or forbidden transition, though not one that parity forbids.", "The onsets share the error of HSE06's gap. In our tests on 44 magnetic insulators of 3d metals, HSE06 missed the measured gap, mostly an edge of absorption, by 0.7 eV on average, and was usually too wide.", "The remaining notes are on the crystal's structure and ground state.", "r²SCAN can choose the wrong magnetic order, or give one to a crystal that really has none."], "caution": "Some of these results are doubtful; see the notes after them.", "values": {"refractive_index_at_long_wavelengths": 2.55, "electronic_permittivity": 6.51, "refractive_index_at_589_nm": 2.77, "refractive_index_at_589_nm_by_polarisation": {"across c": 2.64, "along c": 3.01}, "birefringence_at_long_wavelengths": 0.248, "birefringence_at_589_nm": 0.368, "abbe_number": null, "onset_of_direct_absorption_at_1_per_μm_eV": 2.55, "onset_above_band_gap_eV": 0.07, "onset_of_direct_absorption_at_10_per_μm_eV": 2.82, "direct_absorption_at_589_nm_per_μm": 0, "efficiency_of_an_ideal_solar_cell_0.5_μm_thick_by_direct_absorption_percent": 11.4}, "structure": {"cell": {"a": 9.848, "c": 6.467}, "sites": [["Tl", "2b", "1/3", "2/3", 0], ["Mn", "2a", 0, 0, 0.2302], ["As", "6c", 0.0784, 0.3686, 0.4336], ["S", "6c", 0.0344, 0.4966, 0.7033], ["S", "6c", 0.1163, 0.2402, 0.9823]], "relaxed_in": "r²SCAN", "starting_structure": "a measured one from the Crystallography Open Database"}, "ground_state": {"method": "r²SCAN", "program": "dft", "energy_above_hull_meV_per_atom": 4, "magnetic_order": "antiferromagnetic"}, "notes_on_the_results": {"notes": ["Every transition is moved up by 0.89 eV, which makes the least direct gap 2.51 eV, as in HSE06. The band gap in HSE06 is 2.48 eV, and without phonons nothing is absorbed between the two.", "The transition across r²SCAN's least direct gap is forbidden or nearly so: its Kane energy 2|p|²/m is under 0.01 eV. The first transition at that point whose mean Kane energy is 1 eV or more lies 1.61 eV higher.", "The polarisations' onsets lie close together: their spread, from where one reaches 1 per μm to where all do, is 0.06 eV.", "Up to 10 eV, the mean ε₂, smoothed, has a peak of 9.0 at 5.4 eV.", "The mean index rises by 0.3530 from 656 to 486 nm, for an Abbe number of 5.0, which doesn't count, since the crystal absorbs at or near those wavelengths.", "Sunlight (AM1.5G) offers 6.4 mA/cm² above the band gap of 2.48 eV, of which a film 500 nm thick on a mirror, with no reflection at its front, absorbs 5.7. With only the radiative loss of a perfect absorber with that gap, a film's efficiency would be 11.4%.", "The order of its spins splits polarisations that the given structure makes alike, so the spread of the onsets is unsure, and the birefringence may owe something to that order.", "The remaining notes are on the crystal's structure and ground state.", "Without a U, the gap in r²SCAN of a compound with moments on an open d shell can be several times too narrow."]}, "run_times": {"this_property": ["HSE06 single point with band energies (44 atoms, 6 k-points, bands at 10 k-points, spin-polarised): 7.4 min on 32 vCPUs (AMD EPYC).", "r²SCAN single point with independent-particle optics, 2 runs (44 atoms, 40 k-points, spin-polarised): 5.1 min (1 k-point for the optics, 95 empty bands) and 1.9 h (217 empty bands) on 16 vCPUs (AMD EPYC).", "Together these used 35 vCPU-hours."]}}